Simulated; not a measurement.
{"formula": "CdS", "space_group": "Fm-3m", "property": "Raman spectrum", "method": {"name": "harmonic modes at Γ, from force constants and Born charges by perturbation theory in r²SCAN", "program": "The DFT code, with our own scripts for the modes and their symmetries", "known_error": "In our tests on 40 insulators, half of 110 measured Raman lines were met within 1.4%, and nine in ten within 7%."}, "notes": ["The remaining notes are on the crystal's structure and ground state.", "A real form can lie above another if it is made at high pressure or temperature. DFT can also misrank two forms, as r²SCAN puts rutile above anatase, and hcp Co above bcc."], "caution": "The crystal's structure or ground state is in some doubt; see the notes after the results.", "structure": {"cell": {"a": 5.453}, "sites": [["Cd", "4a", 0, 0, 0], ["S", "4b", 0.5, 0.5, 0.5]], "relaxed_in": "r²SCAN", "starting_structure": "a calculated one from the Materials Project"}, "values": {"lines_allowed_by_symmetry": 0, "strongest_line_cm-1": null, "strongest_line_percent_of_area": null, "strongest_line_efficiency_1e-9_per_cm_per_sr": 0, "total_efficiency_1e-9_per_cm_per_sr": 0, "lines": [], "optical_modes_by_where_symmetry_allows_them": {"infrared": "T1u"}, "mean_electronic_permittivity": 7.76}, "measured": ["Measured on CdS (P63mc): electronic permittivity 5.3.", "Measured on CdS (hexagonal, P63mc): electronic permittivity 5.3 (298 K)."], "ground_state": {"method": "r²SCAN", "program": "dft", "energy_above_hull_meV_per_atom": 80, "magnetic_order": "none"}, "notes_on_the_results": {"notes": ["There is no first-order Raman line. Weaker scattering by pairs of phonons isn't calculated.", "A separate calculation of its harmonic spectrum, by frozen waves, found no imaginary mode at its own wavevectors.", "The remaining notes are on the crystal's structure and ground state.", "The crystal lies 80 meV per atom above another structure of this formula, a measured one (COD 1011054) in space group P6_3mc.", "At its size, the gap in r²SCAN is typically 20 to 40% too narrow, by our tests, and can be under half the real one."]}, "run_times": {"this_property": ["r²SCAN DFPT Γ-point phonons, permittivity and Born charges with their ground state (2 atoms, 7×7×7 k-mesh, further k-points of its own for the field's response): 11 s on 4 vCPUs (AMD EPYC)."]}}